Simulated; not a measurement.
{"formula": "TiZnSn", "space_group": "Cmmm", "property": "optical response and colour of a metal", "method": {"name": "r²SCAN", "program": "dft", "known_error": "In our tests on 21 metals, its reflectance near 633 nm missed the measured one by 4 percentage points in the median, but by 19 to 28 in copper, TiN and AuAl₂, and in an earlier test by 38 in VN."}, "notes": ["The spectrum is that of independent particles, without local fields or spin–orbit coupling. The free electrons' damping isn't calculated, but taken as 0.1 eV. The transitions between bands are smeared by 0.1 eV, and their lifetimes, which would smooth peaks and dips, are left out.", "A reflectance is a flat surface's at normal incidence, and the colour is that of its mirror reflection in daylight. They and ε are means over polarisations. The film is free-standing and has that mean ε, and the sunlight is AM1.5G. The sphere is far smaller than the wavelength, and a value for a range is a mean over photon energy. The dip is the lowest clear local minimum from 390 to 750 nm, and its place is only rough.", "The lowest plasmon is taken as the first energy at which ε₁ rises through zero with an ε₂ under 2, or under 5 if that zero is sharp. The strongest peak of energy loss can lie far higher. Over 8 eV ε₁ often grazes zero, so the plasmon can be many eV wide, and another zero could have counted. Its energy hasn't been tested against measurement."], "values": {"unscreened_plasma_energy_of_free_electrons_eV": 3.65, "least_unscreened_plasma_energy_over_polarisations_eV": 3.25, "polarisation_of_plasmon_and_onset": "along b", "lowest_plasmon_eV": 15.5, "interband_onset_eV": null, "reflectance_percent": {"450 nm": 49, "550 nm": 51, "633 nm": 52, "650 nm": 52}, "permittivity_at_633_nm": {"ε1": 5.5, "ε2": 22}, "dip_in_reflectance": {"wavelength_nm": 400, "reflectance_percent": 44}, "interband_ε2": {"0.5 eV": 46, "0.75 eV": 33, "1 eV": 30, "1.25 eV": 23, "1.5 eV": 22, "2 eV": 22, "3 eV": 14, "5 eV": 15}, "colour_CIELAB": {"L*": 77, "a*": -1, "b*": 3, "C*": 3}, "sunlight_absorbed_by_an_opaque_piece_percent": 46, "daylight_through_a_10_nm_film_percent": 22, "width_of_hyperbolic_range_eV": 0.0, "absorption_of_a_small_sphere_in_water_um2_per_um3": {"400 to 700 nm": 13, "700 to 1350 nm": 5.2}, "mean_interband_ε2_from_800_to_2500_nm": 29}, "structure": {"cell": {"a": 4.023, "b": 12.971, "c": 4.043}, "sites": [["Ti", "4i", 0, 0.3488, 0], ["Zn", "2a", 0, 0, 0], ["Zn", "2c", 0.5, 0, 0.5], ["Sn", "4j", 0, 0.1633, 0.5]], "relaxed_in": "r²SCAN", "starting_structure": "a calculated one from the Alexandria database"}, "ground_state": {"method": "r²SCAN", "program": "dft", "energy_above_hull_meV_per_atom": 62, "magnetic_order": "none"}, "notes_on_the_results": {"notes": ["The free electrons' plasma energy is 3.65 eV (3.8 along a, 3.9 along b and 3.3 along c). The plasmon is given for light polarised along b, where the crystal conducts best. That polarisation's ε₁ first rises through zero at 1.11 eV, but with an ε₂ of 26 that is too damped to count as a plasmon. The lowest zero that is sharp, or has little loss, is the plasmon at 15.50 eV.", "Up to 8 eV, the mean ε₂ of the transitions between bands has a local peak of 18 at 4.0 eV. For light polarised along b, the ε₂ of the transitions between bands is already over 1 at 0.3 eV, the lowest energy that is looked at, so no onset is given. A clear window, in which it stays under 1 just above the plasmon, is looked for only where the plasmon lies under 5 eV.", "At 633 nm, depending on the polarisation, it reflects 51% along a, 56% along b and 49% along c, a contrast of 6 points by the unrounded values.", "The absorption of a small sphere of it in water has no strong, clear peak between 0.5 and 5 eV, but rises to 34 μm² per μm³ by 5 eV. The sphere's plasmon needs ε₁ near −3.5 and a small ε₂.", "From 0.59 eV to 1.19 eV, ε₁ is negative for one polarisation and positive for another, and that is the widest of several such stretches. But to count as hyperbolic it has to be larger in size than ε₂ in both, and no such range is 0.05 eV wide. Within that stretch it comes nearest at 0.74 eV, where ε is 1.8 + 40i along a, −10 + 31i along b and 10 + 35i along c."]}, "run_times": {"this_property": ["r²SCAN single point with independent-particle optics (6 atoms, 576 k-points, 81 bands, k·p interpolation between the k-points): 72 s on 4 vCPUs (AMD EPYC)."]}}